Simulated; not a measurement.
{"film": "amorphous InGaZnO₄", "defect": "one added H", "series": "Added H atoms in amorphous InGaZnO₄, from site to site", "method": "Plane-wave PAW DFT in our DFT code, at the one k-point (¼, ¼, ¼) and at the film's own fixed lattice. r²SCAN found the structures, with the middle of a smooth cutoff at 330 eV in the searches and then at 540 eV. HSE06, DD-PBE0 and HISS are single points at those structures, at 510 eV. DD-PBE0 has 1/ε∞ = 0.276 of exact exchange, by the film's calculated ε∞, and HISS is a double range-separated hybrid. An even number of electrons was relaxed without spin, and then tested for a lower magnetic state in r²SCAN, but in the hybrids only at saddles with a narrow gap. \"HSE06, relaxed\" is no single point, but has each structure converged again in HSE06. At each charge DFT relaxed starting structures about the site, and for a full shell that stayed there a learned potential proposed more. The lowest form at the site was taken, which needn't be the lowest in the cell. Where hops were searched, it then settled, step by step, into any lower minimum that it reaches with its electrons kept, either over less than 0.2 eV or, if that minimum is no hop away, by a way no higher than its lowest hop. Values are for the settled form unless they say otherwise. H was searched throughout one sphere, of radius 3.5 Å about an O, so its forms lie at different places. At +1 it's a hydroxyl. At −1 it was searched as H⁻ on metal, and separately as a hydroxyl beside two electrons that metals trap within 4.2 Å of the H, and a level takes the lower of those in each method unless it says otherwise. That second search mostly began by drawing two metals together as the O between them made way. It had no learned potential, hops or settling, so how fast its form arises is unknown, and charge 0 wasn't started from it. A hop moves an O or H by over 1.5 Å to another site, or changes what an H is bonded to. It keeps any trapped electrons at every minimum and saddle on its way, and in r²SCAN has a barrier back of at least 0.15 eV. Its barrier is r²SCAN's highest saddle over the start, with no zero-point energy or correction for images. Where it has several, those within 0.1 eV of that one were tested too, and some lower ones, as where its prefactor is large. Its rate adds the waiting time over any of them that lengthens the wait by a quarter or more in some method. An untested one may still be the slowest. A rate is along that one way, and counts no time in any minimum but the start. A hop's end may fall further. A single hop may be undone, so these aren't the activation energies of diffusion. Climbing-image nudged elastic bands (NEBs) ran towards the likeliest neighbouring minima. A saddle was sought at each hump, and any that converged was relaxed down both sides, until saddles, or NEBs with no hump, joined the two ends, or a few rounds had run. The lowest hops found are given, with each sort of end in turn. Rates are from harmonic transition-state theory with quantum modes and no thermal expansion, times Skodje and Truhlar's tunnelling factor for a parabolic barrier. A prefactor is one saddle's rate divided by exp(−barrier/kT), so it includes the zero-point energy, which the barrier leaves out. Every method's rate has r²SCAN's prefactor, in which any other mode within 15 cm⁻¹ of zero counts as 15. The modes are the whole cell's, at the lower cutoff. Structures and charges are r²SCAN's. In, Ga and Zn count as bonded to O within 2.65, 2.35 and 2.5 Å, and to H within 2.45, 2.2 and 2.25. A bond to O is broken or made if it passes that by 0.15 Å on both sides. Coordinates are in Å from the O, the vacant site, the H or the middle of two H.", "film's_making": "The film is modelled by 8 cubic, periodic and stoichiometric cells of 168 atoms, with no surface and no hydrogen of their own. A learned potential cooled each from a melt, at 10 K/ps from 1,900 to 700 K, at no pressure. r²SCAN relaxed the cells to zero pressure, though a cube keeps a shear stress of about 1 GPa, and aged them: it put a vacancy (neutral, and +2) or a proton at each O, or a hydride beside each metal atom, relaxed, undid that and relaxed again, and kept any form that was over 0.04 eV lower with no O–O or metal–metal bond. A wider search can still find lower ones. A sputtered or ALD film isn't made so, and its structure may differ.", "known_errors": "At 34 sites r²SCAN's search was repeated with twice the effort and another seed. Of their 50 lowest barriers, 37 stayed within 0.05 eV. The rest moved by a median of 24%, and three several-fold, mostly as the defect began in another form. At the full cutoff and with opposite finite differences, 12 hops' r²SCAN prefactors moved by 0.08 of a decade (root mean square; 20%), but the harmonic approximation itself wasn't tested. Converged again in cells eight times as large, in r²SCAN at the lower cutoff, 61 barriers moved by 0.10 eV (root mean square; 12% of their mean), and most where the defect rearranges the film widely. Nine more had saddles whose filled level lay over r²SCAN's conduction edge or within 0.3 eV of it, and at least four of those ionised. Even with their electrons kept at the defect, the nine fell by 25% on average (17% in HSE06 at those structures), and two by over 75%. At the same structures, 31 r²SCAN barriers differed in VASP by 0.05 eV (root mean square; 6%). Against the RPA at the same structures, 36 barriers of defects with H were on average 12% lower in r²SCAN, and 7 to 8% in HSE06 and DD-PBE0, while HISS's scattered by 12%. For 24 of bare vacancies, the root mean square difference was 5% in HSE06 and DD-PBE0, 10% in r²SCAN and 14% in HISS. ", "lab_check": "We found no measurement of single hops in a film, or of H⁻'s, so only H⁺'s long-range diffusion was tested. For H⁺ in crystalline In₂O₃, HSE06's diffusivity at 450 °C was 6 times the measured one, within our bar of 30 times, but its activation energy was 44% (0.21 eV) too high, which misses our bar of 25%. In amorphous InGaZnO₄, HSE06's diffusivity (a geometric mean of eight cells) was off from four measured ones by a factor of 12 (from the logarithms' root mean square), within the bar of 30, being about 12 times too low at 100 °C and 19 times too high at 400. Its activation energy was 54% (0.44 eV) over the slope through those four, which misses the bar of 25%, and the other methods' were 46 to 68% over. The search was widened after the first comparison, in which HSE06 had a factor of 14 and 61%. The four are from one study, by way of a later paper's figure, of films rich in H whose ratio we took to be 1:1:1, and don't lie on one line: deuterium's slope up to 200 °C is 0.89 eV, and H's from 300 °C is 1.29. In crystalline ZnO, where we set no bar as measured slopes disagree, HSE06's diffusivity at 300 °C was about 85 times two measured ones, which traps may lower. Models of films' anneals and transistors' drift that were built on like calculations have missed their tests against measurements.", "cell": {"atoms": "In24 Ga24 Zn24 O96", "side_Å": 12.96, "film's_density_g/cm³": 5.84}, "site": "cell 4, site 73, an O that was chosen at random, apart from its cell's others", "charges": [{"charge": "+1", "start": {"hydrogen_is": "a hydroxyl", "hydrogen": [{"nearest_O_Å": 0.975, "next_O_Å": 2.26, "between_those_O_Å": 3.18, "nearest_O's_metals": "Ga at 1.98 Å (5 O), In at 2.21 Å (5 O), In at 2.54 Å (6 O)", "Bader_charge_e": 0.59}]}, "search": "17 relaxations at neighbouring places, 31 NEBs and 47 saddles", "hops": [{"hop": "the proton moves to another O", "saddles_on_the_way": 1, "H_moves_Å": [1.14], "film's_change": {"furthest_move": "O by 0.64 Å", "move_over_0.5_Å": "1 O", "bonds_broken": "1 Zn–O"}, "saddle": {"its_unstable_mode_moves_most": "H", "hydrogen": [{"nearest_O_Å": 1.184, "next_O_Å": 1.29, "between_those_O_Å": 2.45, "nearest_O's_metals": "Ga at 1.94 Å (5 O), In at 2.17 Å (5 O), In at 2.39 Å (6 O)", "Bader_charge_e": 0.61}], "atoms_within_3.5_Å_of_the_moving_H_xyz": "H 0.00 0.00 0.00; O 0.28 -0.48 1.04; O -0.04 0.78 -1.03; In 2.35 -0.25 0.43; Ga 0.23 1.10 2.17; In -1.24 2.35 -0.14; O 1.86 -1.27 -1.50; Ga -1.30 0.21 -2.37; O -1.42 -1.56 -1.83; O 0.50 2.59 1.14; O -1.71 1.47 1.88; In 1.82 0.58 -2.49; In 0.38 -2.61 -1.83; In -0.42 -2.58 1.94; O 2.98 1.26 -0.87; O -2.31 -1.98 1.47; O 2.38 0.67 2.41; O -3.47 0.06 0.05", "imaginary_wavenumber_cm⁻¹": 894}, "end": {"hydrogen_is": "a hydroxyl", "hydrogen": [{"nearest_O_Å": 0.993, "next_O_Å": 1.75, "between_those_O_Å": 2.7, "nearest_O's_metals": "Ga at 1.97 Å (5 O), In at 2.21 Å (6 O), In at 2.40 Å (6 O)", "Bader_charge_e": 0.61}]}, "end_over_the_start_eV": {"r²SCAN": 0.14, "HSE06": 0.13, "DD-PBE0": 0.13, "HISS": 0.14, "HSE06, relaxed": 0.12}, "barrier_eV": {"r²SCAN": 0.41, "HSE06": 0.45, "DD-PBE0": 0.48, "HISS": 0.56, "HSE06, relaxed": 0.44}, "barrier's_range_across_methods": {"eV": 0.15, "percent_of_their_mean": 32}, "zero-point_change_eV": -0.13, "rates": {"100 °C": {"prefactor_THz": 1000.0, "log10_of_the_rate_per_second": {"r²SCAN": 9.4, "HSE06": 9.0, "DD-PBE0": 8.6, "HISS": 7.4, "HSE06, relaxed": 9.0}, "range_in_decades": 2.0, "H's_rate_over_D's": 4.6}, "250 °C": {"prefactor_THz": 290.0, "log10_of_the_rate_per_second": {"r²SCAN": 10.5, "HSE06": 10.1, "DD-PBE0": 9.9, "HISS": 9.1, "HSE06, relaxed": 10.2}, "range_in_decades": 1.4, "H's_rate_over_D's": 3.0}, "400 °C": {"prefactor_THz": 150.0, "log10_of_the_rate_per_second": {"r²SCAN": 11.1, "HSE06": 10.8, "DD-PBE0": 10.6, "HISS": 10.0, "HSE06, relaxed": 10.9}, "range_in_decades": 1.1, "H's_rate_over_D's": 2.4}}}, {"hop": "the proton moves to another O", "saddles_on_the_way": 2, "H_moves_Å": [1.28], "film's_change": {"furthest_move": "O by 0.92 Å", "move_over_0.5_Å": "1 O", "bonds_broken": "1 Ga–O", "bonds_made": "1 In–O and 2 Ga–O"}, "saddle": {"its_unstable_mode_moves_most": "H", "hydrogen": [{"nearest_O_Å": 1.163, "next_O_Å": 1.28, "between_those_O_Å": 2.39, "nearest_O's_metals": "In at 2.08 Å (6 O), In at 2.20 Å (5 O), In at 2.24 Å (5 O)", "Bader_charge_e": 0.62}], "atoms_within_3.5_Å_of_the_moving_H_xyz": "H 0.00 0.00 0.00; O -0.93 -0.67 0.22; O 1.19 0.46 0.18; In 0.52 -1.94 1.00; Ga 1.09 2.08 1.10; In -2.18 0.88 1.15; O -0.82 2.47 0.77; In -2.10 -0.87 -1.68; O -0.39 -0.43 -2.82; O -2.78 0.89 -0.88; O 1.13 -2.70 -1.09; In 3.12 0.75 -0.64", "imaginary_wavenumber_cm⁻¹": 639}, "end": {"hydrogen_is": "a hydroxyl", "hydrogen": [{"nearest_O_Å": 0.988, "next_O_Å": 1.88, "between_those_O_Å": 2.63, "nearest_O's_metals": "In at 2.14 Å (6 O), In at 2.25 Å (5 O), In at 2.35 Å (6 O)", "Bader_charge_e": 0.6}]}, "end_over_the_start_eV": {"r²SCAN": 0.26, "HSE06": 0.27, "DD-PBE0": 0.27, "HISS": 0.27, "HSE06, relaxed": 0.28}, "barrier_eV": {"r²SCAN": 0.46, "HSE06": 0.45, "DD-PBE0": 0.46, "HISS": 0.49, "HSE06, relaxed": 0.44}, "barrier's_range_across_methods": {"eV": 0.04, "percent_of_their_mean": 9}, "zero-point_change_eV": -0.11, "other_saddles_that_slow_it": [{"over_r²SCAN's_highest_eV": {"r²SCAN": -0.02, "HSE06": 0.05, "DD-PBE0": 0.05, "HISS": 0.12}, "imaginary_wavenumber_cm⁻¹": 115, "zero-point_change_eV": -0.02, "prefactor_THz": {"100 °C": 3.1, "250 °C": 2.8, "400 °C": 2.7}}], "rates": {"100 °C": {"prefactor_THz": 100.0, "log10_of_the_rate_per_second": {"r²SCAN": 6.5, "HSE06": 5.8, "DD-PBE0": 5.6, "HISS": 4.3, "HSE06, relaxed": 5.8}, "range_in_decades": 2.2, "H's_rate_over_D's": 1.1}, "250 °C": {"prefactor_THz": 39.0, "log10_of_the_rate_per_second": {"r²SCAN": 8.2, "HSE06": 7.6, "DD-PBE0": 7.5, "HISS": 6.6, "HSE06, relaxed": 7.7}, "range_in_decades": 1.5, "H's_rate_over_D's": 1.1}, "400 °C": {"prefactor_THz": 23.0, "log10_of_the_rate_per_second": {"r²SCAN": 9.1, "HSE06": 8.7, "DD-PBE0": 8.6, "HISS": 7.9, "HSE06, relaxed": 8.7}, "range_in_decades": 1.2, "H's_rate_over_D's": 1.2}}, "notes": ["Its rates, and H's over D's (in r²SCAN), count the other saddle given too, while the barrier and the prefactor beside them are those of r²SCAN's highest alone. A height over it is from single points at both saddles, as the search left them, with spin tested only at a narrow gap. Relaxed HSE06 takes HSE06's."]}, {"hop": "the proton moves to another O", "saddles_on_the_way": 1, "H_moves_Å": [0.98], "film's_change": {"furthest_move": "In by 0.32 Å"}, "saddle": {"its_unstable_mode_moves_most": "H", "hydrogen": [{"nearest_O_Å": 1.214, "next_O_Å": 1.31, "between_those_O_Å": 2.51, "nearest_O's_metals": "Ga at 1.93 Å (5 O), In at 2.21 Å (4 O), In at 2.24 Å (5 O)", "Bader_charge_e": 0.62}], "atoms_within_3.5_Å_of_the_moving_H_xyz": "H 0.00 0.00 0.00; O -0.57 -0.36 -1.01; O 0.68 0.20 1.10; Ga -0.67 1.11 -2.26; In 0.94 -1.83 -1.69; O 0.62 2.20 -1.42; O -1.85 -1.21 1.68; In 0.06 -1.83 2.09; O 2.35 -0.42 -1.42; In -2.57 -1.08 -0.32; In 2.75 0.56 0.50; O 0.67 -2.84 0.10; Ga 0.63 1.80 2.22; O -1.26 2.25 1.93; O -3.15 0.80 0.29; In -0.74 3.21 -0.04", "imaginary_wavenumber_cm⁻¹": 1058}, "end": {"hydrogen_is": "a hydroxyl", "hydrogen": [{"nearest_O_Å": 0.999, "next_O_Å": 1.89, "between_those_O_Å": 2.87, "nearest_O's_metals": "Ga at 1.96 Å (5 O), In at 2.27 Å (4 O), In at 2.30 Å (5 O)", "Bader_charge_e": 0.62}]}, "end_over_the_start_eV": {"r²SCAN": 0.37, "HSE06": 0.4, "DD-PBE0": 0.42, "HISS": 0.5, "HSE06, relaxed": 0.4}, "barrier_eV": {"r²SCAN": 0.55, "HSE06": 0.61, "DD-PBE0": 0.65, "HISS": 0.79, "HSE06, relaxed": 0.61}, "barrier's_range_across_methods": {"eV": 0.24, "percent_of_their_mean": 37}, "zero-point_change_eV": -0.15, "rates": {"100 °C": {"prefactor_THz": 670.0, "log10_of_the_rate_per_second": {"r²SCAN": 7.4, "HSE06": 6.5, "DD-PBE0": 6.1, "HISS": 4.2, "HSE06, relaxed": 6.5}, "range_in_decades": 3.2, "H's_rate_over_D's": 3.2}, "250 °C": {"prefactor_THz": 190.0, "log10_of_the_rate_per_second": {"r²SCAN": 9.0, "HSE06": 8.4, "DD-PBE0": 8.0, "HISS": 6.7, "HSE06, relaxed": 8.4}, "range_in_decades": 2.3, "H's_rate_over_D's": 2.5}, "400 °C": {"prefactor_THz": 100.0, "log10_of_the_rate_per_second": {"r²SCAN": 9.9, "HSE06": 9.4, "DD-PBE0": 9.2, "HISS": 8.1, "HSE06, relaxed": 9.4}, "range_in_decades": 1.8, "H's_rate_over_D's": 2.1}}}]}, {"charge": "−1", "start": {"hydrogen_is": "H on metal", "hydrogen": [{"nearest_O_Å": 2.315, "its_metals": "In at 1.83 Å (5 O), Zn at 2.02 Å (4 O), In at 2.17 Å (4 O)", "Bader_charge_e": -0.48}]}, "search": "22 relaxations at neighbouring places, 11 NEBs and 19 saddles", "ionising": "It can give electrons to the conduction band, as it becomes a hydroxyl. In r²SCAN the lowest such way found has its top 0.84 eV over the start. That is only an upper bound, and has no rate, since the band lies well over its true edge at this k-point.", "hops": "None with a converged saddle and its electrons trapped all the way was found within about 2.5 eV, which doesn't show that there is none."}], "note_on_the_runs": "A run of rough relaxations has up to four, with the time of all and the steps of the longest.", "run_times": ["rough r²SCAN relaxations of a search, in our DFT code (169 atoms): 305 s on 4 vCPUs (AMD EPYC).", "rough r²SCAN relaxations of a search, in our DFT code, 10 runs (169 atoms): 93 to 761 s each on 8 vCPUs (AMD EPYC, Intel Xeon).", "rough r²SCAN bands, with their saddles and descents, in our DFT code, 42 runs (169 atoms): 305 to 2,302 s each on 8 vCPUs (AMD EPYC, Intel Xeon).", "r²SCAN saddle search and single point, in our DFT code, 4 runs (169 atoms): 228 to 468 s each on 8 vCPUs (AMD EPYC).", "single points in HSE06, DD-PBE0, HISS, with the search for lower states, in our DFT code, 6 runs (169 atoms): 38 to 70 s each on one H200.", "HSE06 saddle search and single point, in our DFT code, 3 runs (169 atoms): 29 to 34 s each on one H200.", "r²SCAN relaxation and single point, in our DFT code, 3 runs (169 atoms): 229 to 257 s each on 8 vCPUs (AMD EPYC).", "HSE06 relaxation and single point, in our DFT code, 3 runs (169 atoms): 20 to 23 s each on one H200.", "the whole cell's rough r²SCAN force constants, by finite differences, in our DFT code, 4 runs (169 atoms): 173 to 211 s each on one H200.", "the whole cell's rough r²SCAN force constants, by finite differences, in our DFT code (169 atoms): 221 s on one H100.", "single points in r²SCAN, HSE06, DD-PBE0, HISS, with the search for lower states, in our DFT code, 2 runs (169 atoms): 41 to 45 s each on one H100."]}